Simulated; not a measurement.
{"formula": "Zr3Ti2Ni3", "space_group": "P6_3/mcm", "property": "electric field gradients and quadrupole couplings", "method": {"name": "r²SCAN", "program": "our DFT code", "known_error": "In our tests on 74 crystals, none a known magnet or with a U, 83 quadrupole couplings lay typically 10% from the measured ones, but small ones can be far off, and in four salts with nearly degenerate d orbitals Fe's Mössbauer splittings were mostly 1.6 to 3 times too large."}, "notes": ["The gradients are for atoms at rest. Vzz is the tensor's principal value of largest size. A coupling is the size of eQVzz/h, for the isotope's tabulated quadrupole moment Q (Stone, IAEA, INDC(NDS)-0833, 2021).", "The gradient at Ni is less sure than the known error says. In our repeats of gradients over 0.3 × 10²¹ V/m² that passed our other checks, our DFT code's and VASP's sizes differed by over a quarter at 17 of 48 sites of Ni and 12 of 44 of Ir, against 4% of all others."], "caution": "Some of these results are doubtful; see the notes after them.", "values": {"sites": {"Zr": {"Vzz_1e21_V_per_m2": -4.78, "asymmetry": 0.81, "isotope": "91Zr", "quadrupole_coupling_size_MHz": 20.3, "highest_NQR_line_MHz": 5.55}, "Ti": {"Vzz_1e21_V_per_m2": 5.14, "asymmetry": 0.0, "Vzz_axis": "along c (towards a neighbouring Ti)", "isotope": "49Ti", "quadrupole_coupling_size_MHz": 30.7, "highest_NQR_line_MHz": 6.57}, "Ni": {"Vzz_1e21_V_per_m2": 1.79, "asymmetry": 0.73, "isotope": "61Ni", "quadrupole_coupling_size_MHz": 7.02, "highest_NQR_line_MHz": 3.81}}}, "structure": {"cell": {"a": 7.861, "c": 4.949}, "sites": [["Zr", "6g", 0.2565, 0, 0.25], ["Ti", "4d", "1/3", "2/3", 0], ["Ni", "6g", 0.5889, 0, 0.25]], "relaxed_in": "r²SCAN", "starting_structure": "a guess, made by putting other elements into another crystal's structure, and relaxing or resizing it with learned potentials"}, "ground_state": {"method": "r²SCAN", "program": "our DFT code", "energy_above_hull_meV_per_atom": 24, "magnetic_order": "antiferromagnetic"}, "notes_on_the_results": {"notes": ["At Zr and Ni, a coarser mesh of k-points may change the gradient by up to a quarter, or by 0.04 × 10²¹ V/m² where it is small.", "The gradients are those of the magnetic state, whose order, uneven filling of the orbitals or slight distortion can give a site a gradient or an asymmetry that the structure's symmetry forbids. Where it makes a site's atoms differ, the largest is given. Vzz runs from +1.73 to +1.79 at Ni. An NQR line leaves out the hyperfine field of that order, which would split it.", "Where the asymmetry is near 1, Vzz's sign and axis say little.", "The remaining notes are on the crystal's structure and ground state.", "DFT often gives a metal weak moments that the real one lacks, so this one's may not be real."]}, "run_times": {"this_property": ["Our DFT code, r²SCAN single point with electric field gradients, 2 runs (32 atoms, spin-polarised): 2.1 min (135 k-points) and 3.7 min (294 k-points) on 16 vCPUs (AMD EPYC)."]}}